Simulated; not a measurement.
{"formula": "PbFe3(PO4)(SO4)(OH)6", "space_group": "R3m", "property": "electric field gradients and quadrupole couplings", "method": {"name": "r²SCAN+U (U = 2.5 eV on Fe)", "program": "dft", "known_error": "In our tests on 74 crystals, none a known magnet or with a U, 83 quadrupole couplings lay typically 10% from the measured ones, but small ones can be far off, and in four salts with nearly degenerate d orbitals Fe's Mössbauer splittings were mostly 1.6 to 3 times too large."}, "notes": ["The gradients are for atoms at rest. Vzz is the tensor's principal value of largest size. A coupling is the size of eQVzz/h, for the isotope's tabulated quadrupole moment Q (Stone, IAEA, INDC(NDS)-0833, 2021). A site's number counts its element's sites in the structure's order.", "Spin–orbit coupling is left out, which can move the gradients at and beside Pb. In our tests it moved some heavy elements' by next to nothing, and Bi's in Bi₂Se₃ by over half.", "We haven't compared a gradient at Pb with measurement, so the known error doesn't cover it.", "Our tests had no ²H. Where water or a CH₃, NH₃ or NH₄ group turns, a measured coupling is an average, and can be far smaller.", "The remaining notes are on the crystal's structure and ground state.", "In our tests on oxides, the gap in r²SCAN with a U missed measured ones by 0.5 eV on average, and was about as often too wide as too narrow.", "r²SCAN+U can choose the wrong magnetic order, or give one to a crystal that really has none."], "caution": "The crystal's structure or ground state is in some doubt; see the notes after the results.", "values": {"sites": {"Pb": {"Vzz_1e21_V_per_m2": -16.6, "asymmetry": 0.12}, "Fe": {"Vzz_1e21_V_per_m2": 3.16, "asymmetry": 0.2}, "H1": {"Vzz_1e21_V_per_m2": 3.17, "asymmetry": 0.04, "isotope": "2H", "quadrupole_coupling_size_MHz": 0.219, "highest_NQR_line_MHz": 0.166}, "H2": {"Vzz_1e21_V_per_m2": 3.67, "asymmetry": 0.05, "isotope": "2H", "quadrupole_coupling_size_MHz": 0.253, "highest_NQR_line_MHz": 0.193}, "P": {"Vzz_1e21_V_per_m2": -2.48, "asymmetry": 0.04}, "S": {"Vzz_1e21_V_per_m2": -1.35, "asymmetry": 0.06, "isotope": "33S", "quadrupole_coupling_size_MHz": 2.27, "highest_NQR_line_MHz": 1.14}, "O1": {"Vzz_1e21_V_per_m2": 13.2, "asymmetry": 0.0, "Vzz_axis": "along c (towards a neighbouring S)", "isotope": "17O", "quadrupole_coupling_size_MHz": 8.2, "highest_NQR_line_MHz": 2.46}, "O2": {"Vzz_1e21_V_per_m2": 7.8, "asymmetry": 0.01, "Vzz_axis": "along c (towards a neighbouring P)", "isotope": "17O", "quadrupole_coupling_size_MHz": 4.83, "highest_NQR_line_MHz": 1.45}, "O3": {"Vzz_1e21_V_per_m2": 8.94, "asymmetry": 0.53, "Vzz_axis": "towards a neighbouring P", "isotope": "17O", "quadrupole_coupling_size_MHz": 5.53, "highest_NQR_line_MHz": 1.58}, "O4": {"Vzz_1e21_V_per_m2": 9.71, "asymmetry": 0.61, "Vzz_axis": "towards a neighbouring H", "isotope": "17O", "quadrupole_coupling_size_MHz": 6.01, "highest_NQR_line_MHz": 1.7}, "O5": {"Vzz_1e21_V_per_m2": 8.8, "asymmetry": 0.56, "Vzz_axis": "towards a neighbouring H", "isotope": "17O", "quadrupole_coupling_size_MHz": 5.44, "highest_NQR_line_MHz": 1.55}, "O6": {"Vzz_1e21_V_per_m2": 13.9, "asymmetry": 0.33, "Vzz_axis": "towards a neighbouring S", "isotope": "17O", "quadrupole_coupling_size_MHz": 8.59, "highest_NQR_line_MHz": 2.53}}}, "structure": {"cell": {"a": 7.317, "c": 16.776}, "sites": [["Pb", "3a", 0, 0, -0.0021], ["Fe", "9b", 0.164, 0.836, 0.8279], ["H", "9b", 0.1337, 0.8663, 0.556], ["H", "9b", 0.1978, 0.8022, 0.1083], ["P", "3a", 0, 0, 0.6843], ["S", "3a", 0, 0, 0.3091], ["O", "3a", 0, 0, 0.3967], ["O", "3a", 0, 0, 0.5937], ["O", "9b", 0.1144, 0.8856, 0.7172], ["O", "9b", 0.1264, 0.8736, 0.1303], ["O", "9b", 0.207, 0.793, 0.5357], ["O", "9b", 0.2229, 0.7771, 0.9461]], "relaxed_in": "r²SCAN+U (U = 2.5 eV on Fe)", "starting_structure": "a measured one from the Crystallography Open Database"}, "ground_state": {"method": "r²SCAN+U", "program": "dft", "energy_above_hull_meV_per_atom": 0, "magnetic_order": "antiferromagnetic"}, "notes_on_the_results": {"notes": ["By Löwdin's projections, O1's p orbital along the axis of Vzz holds 1.44 electrons, and the two across it 1.78 each on average; O4's p orbital along the axis of Vzz holds 1.55 electrons, and the two across it 1.81 each on average; O6's p orbital along the axis of Vzz holds 1.46 electrons, and the two across it 1.80 each on average. These counts move charge from anions to cations, so they compare only between sites with like neighbours, and to about 0.03 electron. In our tests such counts followed large changes of a gradient, but not always those of about 10%.", "The gradients are those of the magnetic state, whose order, uneven filling of the orbitals or slight distortion can give a site a gradient or an asymmetry that the structure's symmetry forbids. Where it makes a site's atoms differ, the largest is given. Vzz runs from +9.36 to +9.71 at O4, from +8.53 to +8.80 at O5 and from +2.86 to +3.16 at Fe. An NQR line leaves out the hyperfine field of that order, which would split it.", "The remaining notes are on the crystal's structure and ground state.", "A non-collinear magnetic order, of which none was calculated, is likely to be lower.", "In its magnetic order, a distortion shifts atoms by up to 0.08 Å, which is averaged out in the structure that is given."]}, "run_times": {"this_property": ["r²SCAN+U single point with electric field gradients (52 atoms, 108 k-points, spin-polarised): 4.0 min on 16 vCPUs (AMD EPYC).", "r²SCAN+U single point (52 atoms, 108 k-points, spin-polarised): 4.8 min on 16 vCPUs (AMD EPYC).", "Together these used 2.3 vCPU-hours."]}}